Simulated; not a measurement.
{"material": "amorphous SiO₂/largely crystalline HfO₂ with an oxide layer of 50% C and 50% Ta", "family": "dipole layers between amorphous silica and largely crystalline hafnia", "design": {"dopant": "Ta", "codopant": "C", "share": 50}, "added_cations_1e14_per_cm2": {"C": 3.63, "Ta": 3.63}, "method": "Learned potentials made this structure. NEP89 quenched the two films, and PET-MAD relaxed them, and then, with every mass set to 25 u, melted the middle of the stack at 5000 K, held it at 3200 K for 4.5 ps, cooled it to 1400 K in 9 ps and then to 100 K, and relaxed it. r²SCAN at 500 eV (PAW, Γ point, dipole correction) then relaxed it for up to 12 steps, towards 0.12 eV/Å. Atoms tagged 0 stayed where the potentials put them, and those tagged 2 moved as one body. The undoped stacks' and crystalline oxides' values were calculated beforehand in the DFT code, with the same PAW files. A threshold shift is the vacuum step of a blank, which is the same stack with a layer of HfO₂, less this stack's. In trials with C alone, no chain of bonds joined the silica to the hafnia in 12 of 16 cells. The shift of such a cell is that of two separate faces with the oxide between them, and not of a bonded gate stack. About half of the carbon was free CO₂.", "check_against_measurements": "This method missed its check: for six elements, differences between mean shifts were 0.32 V off, where 0.25 was allowed and predicting no change gives 0.44. That supports a large change's direction, and not its size. The other quantities are unchecked.", "limits": "There is no silicon channel, gate metal or fixed charge, and the layer was put at the interface by hand. The potentials have no explicit long-range electrostatics. PET-MAD's energies favour large dipoles more than r²SCAN's do, so it probably exaggerates differences between layers. The slab's free faces can set its gap. The melt's height is fixed by an assumed volume for each oxide, which the added thickness mostly repeats.", "note": "This is one small glass. Its step scatters from glass to glass by 0.6 to 1.2 V, depending on the layer, so only the mean of many is a prediction. A state's shares are as the DFT code divides it among the atoms, and another division would give other shares.", "zero_of_the_shifts": "The blank only adds HfO₂ to HfO₂, which should shift nothing, yet its vacuum step lies 0.26 ± 0.05 V from that of the stack with no layer, for an unknown cause. So the zero of these shifts is unsure by about that much, and those from the blank were mostly more negative than the measured ones.", "threshold_shift_of_all_cells_V": {"mean": -0.28, "standard_error": 0.088, "cells": 122, "mean_from_the_stack_with_no_layer": -0.017}, "r2SCAN": {"vacuum_step_hafnia_less_silica_eV": -3.513, "slab_gap_eV": 2.106, "highest_filled_state_shares": {"O": 0.96, "Si": 0.04, "Hf": 0.0, "Ta": 0.0, "C": 0.0}, "lowest_empty_state_shares": {"O": 0.36, "Si": 0.0, "Hf": 0.25, "Ta": 0.38, "C": 0.0}, "threshold_shift_V": 1.895, "largest_force_left_eV_per_angstrom": 3.117, "dopants": {"C": {"effective_coordination_number": 2.24, "oxygen_bond_angstrom": 1.184, "share_of_its_oxygens_on_Si": 0.0, "share_of_its_oxygens_on_Hf": 0.33}, "Ta": {"effective_coordination_number": 4.24, "oxygen_bond_angstrom": 1.881, "share_of_its_oxygens_on_Si": 0.18, "share_of_its_oxygens_on_Hf": 0.65}}, "Si_O_Si_bridges": 47, "oxygens_on_one_Si": 3, "O_O_bonds": 0}, "structure_from_the_learned_potentials": {"cell_angstrom": [10.5, 10.5, 30.0], "elements": "O O O O Si O Si O O O O O Si O O Si Si Si O Si Si O O O Si O Si O O Si O O O Si O O O O O Si Si O O Si O O O O O Si Si O O O O O O Si Si O Si O O O Si Si O O Si O O Si O O Hf Hf O O O O O O O O O Hf Hf O Hf O Hf Hf Hf Hf O O Hf O Hf O O O O O O O O Hf Hf O Hf Hf Hf O O O Hf O O O O O O Hf O Hf O O O O O O Hf Hf O O O Hf O O O O Hf Hf O Ta Ta O O C O C O O O Ta O O O O O O C O O O O O Ta C", "tags": "10110000110111101011100100001110110111110001000101110100000011100101001011211212112221121211122221221211121222221122222121121111121221211112221211111111111111111111111111", "positions_angstrom": [[4.081, 8.563, 9.907], [8.443, 6.073, 7.79], [6.678, 5.696, 12.162], [5.21, 10.345, 11.775], [9.724, 2.888, 8.272], [2.887, 0.908, 7.976], [4.263, 3.494, 6.944], [10.034, 6.24, 5.78], [0.861, 9.026, 10.105], [0.924, 0.224, 12.102], [4.219, 4.968, 6.277], [8.782, 6.123, 10.493], [3.395, 1.847, 9.266], [5.998, 6.834, 9.791], [0.962, 5.345, 13.51], [7.697, 0.242, 5.802], [1.027, 1.802, 11.642], [8.454, 5.959, 6.157], [7.162, 1.698, 11.147], [0.898, 3.802, 14.059], [5.56, 6.491, 11.361], [3.634, 6.554, 8.139], [2.22, 6.694, 5.975], [10.04, 2.275, 11.363], [1.938, 1.7, 6.89], [7.77, 4.581, 5.567], [6.352, 8.117, 6.061], [4.83, 7.526, 5.917], [7.668, 3.967, 9.667], [6.046, 0.656, 10.612], [8.438, 3.843, 12.012], [3.028, 2.708, 6.188], [8.916, 8.818, 8.972], [8.628, 5.188, 9.163], [8.655, 2.882, 7.084], [9.026, 1.901, 9.334], [5.226, 7.832, 12.22], [4.051, 6.022, 10.802], [2.223, 1.942, 10.461], [8.456, 2.69, 10.728], [7.491, 9.409, 8.444], [9.236, 10.458, 5.358], [0.541, 7.594, 7.875], [1.277, 9.197, 11.68], [6.641, 9.567, 5.329], [3.904, 3.24, 8.536], [10.012, 4.357, 8.906], [6.711, 9.976, 9.726], [6.643, 8.289, 7.644], [4.363, 7.008, 9.483], [8.27, 5.423, 11.882], [2.845, 9.067, 12.058], [7.672, 0.173, 7.436], [0.567, 7.966, 12.519], [0.144, 10.117, 7.643], [0.609, 8.67, 5.474], [5.844, 3.1, 6.773], [0.024, 8.908, 8.723], [0.727, 7.261, 6.275], [7.322, 1.73, 5.249], [0.066, 6.724, 13.445], [1.902, 3.658, 15.398], [1.459, 2.742, 12.972], [1.306, 0.767, 5.718], [0.179, 10.134, 6.012], [4.348, 9.001, 11.488], [0.671, 2.4, 7.691], [9.07, 6.255, 13.044], [3.73, 6.478, 6.541], [7.495, 7.1, 5.515], [4.806, 1.322, 9.818], [7.357, 3.101, 6.156], [7.646, 5.13, 20.44], [2.307, 1.943, 20.822], [7.464, 7.118, 24.323], [1.1, 3.603, 20.679], [10.329, 1.881, 21.139], [8.612, 1.869, 24.75], [2.195, 3.047, 18.402], [8.938, 3.62, 22.938], [9.355, 2.107, 17.302], [7.619, 8.963, 20.711], [3.362, 5.365, 24.748], [0.965, 3.616, 22.745], [0.926, 8.868, 24.703], [1.2, 0.078, 20.634], [9.032, 1.87, 19.457], [8.614, 8.867, 24.751], [6.341, 3.532, 20.605], [6.213, 3.621, 22.738], [3.821, 8.91, 19.479], [3.748, 1.777, 19.423], [1.265, 7.095, 20.587], [7.465, 3.619, 24.324], [3.368, 8.872, 24.747], [6.172, 8.87, 24.692], [4.804, 8.871, 23.217], [10.065, 3.648, 19.333], [10.056, 8.869, 23.228], [3.367, 1.869, 24.747], [7.146, 2.822, 18.761], [3.684, 3.619, 22.93], [7.633, 1.855, 20.99], [10.351, 8.728, 20.832], [2.382, 8.862, 20.944], [3.688, 7.119, 22.938], [5.192, 5.458, 21.07], [4.804, 1.871, 23.217], [7.468, 0.117, 24.324], [0.923, 1.87, 24.705], [10.055, 1.87, 23.23], [2.217, 3.617, 24.328], [6.496, 0.145, 20.657], [8.08, 8.786, 17.089], [8.937, 7.122, 22.932], [6.167, 5.37, 24.695], [2.217, 7.119, 24.328], [6.214, 7.117, 22.736], [0.966, 7.122, 22.744], [5.302, 7.205, 19.142], [3.687, 0.121, 22.931], [2.76, 7.236, 19.103], [4.006, 8.938, 17.1], [2.222, 0.118, 24.329], [6.827, 10.404, 16.216], [6.659, 7.093, 20.607], [3.498, 7.494, 15.363], [4.388, 2.033, 17.247], [5.042, 1.783, 21.077], [0.92, 5.373, 24.696], [2.39, 5.193, 20.559], [8.61, 5.371, 24.747], [4.801, 5.368, 23.219], [3.996, 5.599, 19.344], [6.171, 1.872, 24.691], [5.088, 8.967, 21.061], [10.32, 5.423, 21.115], [6.386, 1.455, 17.484], [3.769, 5.056, 17.279], [8.94, 0.119, 22.938], [0.966, 0.118, 22.748], [6.215, 0.118, 22.738], [9.044, 9.07, 19.096], [10.051, 5.372, 23.223], [6.84, 7.556, 14.821], [0.018, 8.946, 15.948], [9.26, 5.473, 19.22], [0.112, 8.715, 17.766], [8.236, 7.139, 19.192], [4.451, 4.054, 14.087], [0.265, 6.47, 18.925], [7.069, 6.436, 14.947], [8.887, 10.055, 15.459], [2.64, 0.059, 19.124], [9.919, 3.535, 14.748], [8.736, 3.422, 16.238], [7.257, 5.297, 15.098], [4.689, 3.648, 19.385], [7.745, 0.269, 18.843], [7.035, 2.712, 16.011], [4.357, 4.971, 13.411], [1.455, 9.823, 15.514], [7.908, 9.732, 16.264], [4.515, 3.152, 14.827], [10.25, 0.269, 19.256], [8.81, 4.915, 17.407], [10.48, 7.307, 14.979], [5.211, 0.27, 19.002], [3.097, 3.427, 16.839], [3.736, 8.222, 16.216]]}, "structure_after_r2SCAN": {"cell_angstrom": [10.5, 10.5, 30.0], "elements": "O O O O Si O Si O O O O O Si O O Si Si Si O Si Si O O O Si O Si O O Si O O O Si O O O O O Si Si O O Si O O O O O Si Si O O O O O O Si Si O Si O O O Si Si O O Si O O Si O O Hf Hf O O O O O O O O O Hf Hf O Hf O Hf Hf Hf Hf O O Hf O Hf O O O O O O O O Hf Hf O Hf Hf Hf O O O Hf O O O O O O Hf O Hf O O O O O O Hf Hf O O O Hf O O O O Hf Hf O Ta Ta O O C O C O O O Ta O O O O O O C O O O O O Ta C", "tags": "10110000110111101011100100001110110111110001000101110100000011100101001011211212112221121211122221221211121222221122222121121111121221211112221211111111111111111111111111", "positions_angstrom": [[4.08, 8.581, 9.89], [8.443, 6.073, 7.79], [6.661, 5.788, 12.223], [5.169, 10.425, 11.753], [9.724, 2.888, 8.272], [2.887, 0.908, 7.976], [4.263, 3.494, 6.944], [10.034, 6.24, 5.78], [0.891, 9.042, 10.071], [0.859, 0.279, 12.014], [4.219, 4.968, 6.277], [8.772, 6.112, 10.502], [3.434, 1.832, 9.231], [5.977, 6.828, 9.797], [1.094, 5.392, 13.07], [7.697, 0.242, 5.802], [1.057, 1.838, 11.543], [8.454, 5.959, 6.157], [7.198, 1.683, 11.142], [1.15, 3.906, 13.739], [5.543, 6.552, 11.378], [3.634, 6.554, 8.139], [2.22, 6.694, 5.975], [10.115, 2.486, 11.38], [1.938, 1.7, 6.89], [7.77, 4.581, 5.567], [6.352, 8.117, 6.061], [4.83, 7.526, 5.917], [7.675, 3.982, 9.683], [6.079, 0.656, 10.582], [8.305, 3.838, 12.064], [3.028, 2.708, 6.188], [8.918, 8.81, 8.975], [8.637, 5.194, 9.156], [8.655, 2.882, 7.084], [9.061, 1.915, 9.365], [5.236, 7.922, 12.203], [4.026, 6.078, 10.864], [2.257, 1.9, 10.393], [8.473, 2.727, 10.726], [7.491, 9.409, 8.444], [9.236, 10.458, 5.358], [0.541, 7.594, 7.875], [1.267, 9.263, 11.635], [6.641, 9.567, 5.329], [3.904, 3.24, 8.536], [10.012, 4.357, 8.906], [6.729, 9.933, 9.759], [6.643, 8.289, 7.644], [4.345, 7.01, 9.494], [8.235, 5.426, 11.881], [2.826, 9.136, 12.024], [7.672, 0.173, 7.436], [0.506, 8.076, 12.486], [0.144, 10.117, 7.643], [0.609, 8.67, 5.474], [5.844, 3.1, 6.773], [0.024, 8.908, 8.723], [0.727, 7.261, 6.275], [7.322, 1.73, 5.249], [0.131, 6.709, 13.278], [2.212, 3.921, 15.011], [1.703, 2.731, 12.809], [1.306, 0.767, 5.718], [0.179, 10.134, 6.012], [4.329, 9.063, 11.456], [0.671, 2.4, 7.691], [9.105, 6.231, 13.024], [3.73, 6.478, 6.541], [7.495, 7.1, 5.515], [4.864, 1.318, 9.746], [7.357, 3.101, 6.156], [7.99, 5.141, 19.946], [2.664, 1.982, 20.299], [7.839, 7.142, 23.814], [1.466, 3.63, 20.156], [10.688, 1.934, 20.641], [8.987, 1.892, 24.242], [2.583, 3.076, 17.864], [9.313, 3.643, 22.429], [9.435, 2.125, 16.809], [7.974, 8.986, 20.257], [3.736, 5.388, 24.24], [1.339, 3.639, 22.236], [1.3, 8.891, 24.195], [1.56, 0.124, 20.118], [9.35, 1.909, 18.965], [8.988, 8.89, 24.242], [6.665, 3.557, 20.107], [6.587, 3.644, 22.229], [4.177, 8.954, 18.942], [4.117, 1.799, 18.888], [1.618, 7.12, 20.054], [7.839, 3.642, 23.816], [3.742, 8.895, 24.238], [6.546, 8.893, 24.183], [5.178, 8.894, 22.709], [10.438, 3.661, 18.804], [10.43, 8.892, 22.72], [3.741, 1.892, 24.238], [7.39, 2.811, 18.296], [4.058, 3.642, 22.421], [7.986, 1.884, 20.506], [10.706, 8.76, 20.355], [2.733, 8.893, 20.414], [4.063, 7.142, 22.429], [5.557, 5.51, 20.575], [5.178, 1.894, 22.708], [7.842, 0.14, 23.815], [1.297, 1.893, 24.197], [10.43, 1.893, 22.721], [2.592, 3.64, 23.819], [6.839, 0.164, 20.145], [8.566, 8.807, 16.614], [9.311, 7.145, 22.424], [6.542, 5.393, 24.186], [2.592, 7.142, 23.82], [6.589, 7.14, 22.227], [1.341, 7.145, 22.235], [5.67, 7.228, 18.636], [4.062, 0.145, 22.422], [3.112, 7.259, 18.592], [4.293, 8.918, 16.58], [2.596, 0.141, 23.82], [7.281, 10.387, 15.713], [7.01, 7.122, 20.109], [3.662, 7.395, 14.959], [4.782, 2.078, 16.793], [5.4, 1.783, 20.565], [1.294, 5.396, 24.187], [2.739, 5.235, 20.065], [8.984, 5.395, 24.238], [5.175, 5.391, 22.711], [4.353, 5.636, 18.837], [6.546, 1.895, 24.182], [5.444, 8.985, 20.557], [10.679, 5.436, 20.616], [6.753, 1.436, 16.945], [4.211, 5.083, 16.813], [9.314, 0.142, 22.429], [1.34, 0.141, 22.24], [6.589, 0.141, 22.229], [9.402, 9.102, 18.626], [10.426, 5.395, 22.714], [6.788, 7.547, 14.785], [0.384, 8.854, 15.594], [9.597, 5.482, 18.735], [0.555, 8.761, 17.432], [8.611, 7.172, 18.744], [4.518, 3.114, 13.214], [0.624, 6.438, 18.402], [7.089, 6.439, 14.847], [9.353, 10.045, 14.964], [2.977, 0.098, 18.614], [10.192, 3.618, 14.434], [8.868, 3.495, 15.753], [7.349, 5.306, 14.96], [4.991, 3.687, 18.966], [8.086, 0.275, 18.376], [7.199, 2.715, 15.471], [4.567, 3.764, 12.305], [1.863, 9.584, 15.049], [8.372, 9.749, 15.765], [4.433, 2.519, 14.217], [10.577, 0.327, 18.785], [9.017, 4.922, 16.996], [10.711, 7.106, 14.879], [5.545, 0.245, 18.491], [3.494, 3.488, 16.312], [3.937, 8.167, 15.753]]}, "run_times": ["melt and quench of 2 cells with the learned potential PET-MAD, 64 runs (170 atoms): 2,721 to 7,234 s each on 4 vCPUs (AMD EPYC, Intel Xeon).", "r²SCAN relaxation, 125 runs (170 atoms): 143 to 1,451 s each on 16 vCPUs (AMD EPYC, Intel Xeon).", "HSE06 single point, 4 runs (170 atoms): 526 to 774 s each on 16 vCPUs (AMD EPYC, Intel Xeon)."]}